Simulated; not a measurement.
{"fragment": "Rh(C2H4)", "formula": "RhC2H4", "face": "MnP-type RhSi(011)", "about": "Part of a network of reactions for the thermal atomic layer deposition of RhSi on itself. The slab was cut from the crystal at rev-vdW-DF2's lattice (a = 5.570, b = 3.107, c = 6.393 Å), and is 7.0 Å thick, with its lowest 50% of atoms held and Si outermost. In rev-vdW-DF2 it had the lowest surface energy of 38 endings of 9 low-index faces that aren't polar, each in its smallest cell, at chemical potentials midway between those of the film's equilibria with its two neighbouring solids. In rev-vdW-DF2's tests of this slab with Cl, CO and an adatom, a finer k-mesh than the energies' moved an energy of adsorption by up to 0.02 eV (1.2%), and more held layers by 0.05 eV (3.8%), where the percentages are of those energies' mean size. The film is taken to be this form of the crystal, though it may grow in another, or be amorphous.", "method": "Plane-wave PAW DFT. rev-vdW-DF2 made the structures and vibrations, from starts that learned potentials proposed, and r²SCAN+rVV10, optB88-vdW and RPBE are single points on those structures. optB88-vdW is close kin to rev-vdW-DF2, so their agreement shows little, and RPBE has no dispersion, so it binds large fragments too weakly. A star marks what is adsorbed. Each fragment is alone in its cell on a clean face, where a film that grows is crowded and rough. Energies are electronic, with no zero-point energy unless they say so. The slab is Rh48Si48, with its lowest 48 atoms held, in a cell of 1.58 nm² by 25 Å, with a dipole correction. Its k-mesh is 2×2 shifted for structures and 2×2 shifted for energies, which are extrapolated from a Gaussian smearing of 0.2 eV. Each energy had a search for lower electronic states. rev-vdW-DF2's also tested for a magnet, and the other methods have spin only where it found one. Free molecules and solids were relaxed in rev-vdW-DF2 too, in cells and meshes of their own, and each method has one cutoff for them and the slab. Atoms count as bonded within 1.22 times the sum of their covalent radii plus 0.1 Å, and hollows of different stacking aren't told apart. Wavenumbers are with the slab held still, so by the reduced mass the stretch of a bond to one of its atoms is too low, by up to about half where that atom is much the lighter.", "search": "The learned potential PET-MAD relaxed 112 starts, which were made by docking it at random sites. It then tried 64 changes to the lowest. Another learned potential relaxed 144 more starts. DFT relaxed 5 of the proposed structures.", "known_errors": ["Against 9 binding energies of H, O and small molecules on Ru, Rh and Ir, derived from measurements, the mean absolute error was 0.33 eV (29% of the mean size) in rev-vdW-DF2, 0.49 (43%) in r²SCAN+rVV10, 0.33 (29%) in optB88-vdW and 0.29 (25%) in RPBE. In rev-vdW-DF2, all of them were too strong. RPBE's error is mostly that of NH₃ and two alkanes, which it binds too weakly or not at all. In rev-vdW-DF2, 7 differences between them of over 0.2 eV (0.61 on average) were 25% off, and 100% had the right sign. So rev-vdW-DF2 missed our pass mark (0.2 eV and 25%, with differences under 50% off and 85% right in sign). Trends between faces are barely tested. No measured case had a halogen, a precursor or a large ligand, or was on Mo or a compound.", "In all 26 whole reactions that were checked against tabulated enthalpies (of metal halides, carbonyls and RuO₄), all four methods put the way from the gaseous precursor to the film too far uphill, by a mean 1.6 to 1.9 eV a molecule (47% to 57% of the mean size). Their spread doesn't show this error, and how it's shared among the steps is unknown.", "A random 75 early fragments were searched again, about three times as hard and from another seed. In rev-vdW-DF2 that found a state over 0.1 eV lower (3% of a mean formation energy) in 6 of them, by at most 0.8 eV. The larger ones among them had had about 50 to 65 starts on PET-MAD, where later ones have 112."], "first_starts_that_became_something_else_on_PET-MAD": {"RhH(CH2CH)*": 5, "Rh* + C2H4*": 2}, "formation_energy_eV": {"reaction": "Rh(solid) + 2 CH4(g) → Rh(C2H4)* + 2 H2(g)", "rev-vdW-DF2": 1.46, "r²SCAN+rVV10": 1.58, "optB88-vdW": 1.42, "RPBE": 1.93, "range": "0.51 eV, 32% of their mean size (0.16 eV without RPBE)", "signs": "agree"}, "in_rev-vdW-DF2": {"bonded": "Rh to 4 Rh and 2 Si", "bonds_to_the_slab_Å": {"Rh1–Si(s)": [2.26, 2.44], "Rh1–Rh(s)": [2.71, 2.82, 2.94, 2.95]}, "own_bonds_Å": {"Rh1–C2": 2.16, "C2–H3": 1.09, "C2–H4": 1.09, "Rh1–C5": 2.17, "C2–C5": 1.4, "C5–H6": 1.09, "C5–H7": 1.09}, "bader_charge_e": -0.42, "bader_charges_e": {"Rh1": -0.33, "C2": -0.12, "H3": 0.03, "H4": 0.04, "C5": -0.1, "H6": 0.03, "H7": 0.03}, "work_function_eV": {"clean": 4.84, "with_it": 4.59}, "d_band_centre_of_the_bonded_atoms_when_clean_eV": -2.06, "largest_move_of_a_slab_atom_Å": 0.24, "wavenumbers_cm-1": "65 87 109 146 150 183 363 423 610 791 880 890 937 1186 1209 1406 1482 3009 3016 3083 3104", "poses_and_their_eV_above_it_on_the_structures_mesh": [["Rh to 4 Rh and 2 Si", 0.0], ["Rh to 4 Rh and 2 Si", 0.05], ["Rh to 2 Rh and 2 Si", 0.12], ["Rh to 2 Rh and 2 Si", 0.28], ["Rh to 4 Rh and 2 Si; C to 1 Si", 0.37]], "structure_Å": "Rh1 0.00 0.00 0.98; C2 -0.04 1.39 2.63; H3 -0.92 1.13 3.22; H4 0.01 2.43 2.29; C5 1.13 0.62 2.72; H6 2.09 1.06 2.45; H7 1.19 -0.24 3.40; Si(s) -0.09 0.11 -1.46; Rh(s) -2.38 -0.21 -0.73; Rh(s) 2.00 1.23 -0.81; Rh(s) -0.67 2.31 -0.48; Rh(s) -0.34 -2.19 -0.58; Si(s) 1.82 -1.09 0.20"}, "run_times": ["a search for a fragment's poses with the learned potential PET-MAD (103 atoms): 909 s on 16 vCPUs (AMD EPYC).", "relaxations with a learned potential, and not DFT (103 atoms): 20 s on one shared H100.", "rev-vdW-DF2 relaxation of a slab, 6 runs (96 to 103 atoms): 34 to 425 s each on 16 vCPUs (AMD EPYC, Intel Xeon).", "rev-vdW-DF2 single point on a slab, with a search for lower electronic states, 3 runs (96 to 103 atoms): 30 to 419 s each on 16 vCPUs (AMD EPYC).", "r²SCAN+rVV10 single point on a slab, with a search for lower electronic states, 2 runs (96 to 103 atoms): 138 to 215 s each on 16 vCPUs (AMD EPYC).", "optB88-vdW single point on a slab, with a search for lower electronic states, 2 runs (96 to 103 atoms): 26 to 32 s each on 16 vCPUs (AMD EPYC).", "RPBE single point on a slab, with a search for lower electronic states, 2 runs (96 to 103 atoms): 19 to 51 s each on 16 vCPUs (AMD EPYC).", "rev-vdW-DF2 force constants of an adsorbate by finite differences in the DFT code, 2 runs (103 atoms): 369 to 408 s each on 16 vCPUs (AMD EPYC)."]}